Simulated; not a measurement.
{"formula": "FeAuO3", "space_group": "C2/m", "property": "Mössbauer parameters", "of": {"nucleus": "197Au"}, "method": {"name": "r²SCAN", "program": "dft", "known_error": "Those of linear gold(I) were 11 to 38% too small, and those of square-planar gold(III) up to 1.9 mm/s off, most of all where the measured one is near zero. These runs use the DFT code's usual PAW data, as the ground state did."}, "notes": ["The hyperfine field rests on the calculated magnetic order, leaves out its orbital and dipolar parts, which can be as large, and isn't given as a value. It has hardly been tested at this nucleus, and may be several times off.", "Spin–orbit coupling is left out, which can move the gradients at and beside Au. In our tests it moved some heavy elements' by next to nothing, and Bi's in Bi₂Se₃ by over half.", "The gradients are those of the magnetic state, whose order, uneven filling of the orbitals or slight distortion can give a site a gradient or an asymmetry that the structure's symmetry forbids.", "The remaining notes are on the crystal's structure and ground state.", "In our tests on oxides, the gap in r²SCAN with a U missed measured ones by 0.5 eV on average, and was about as often too wide as too narrow.", "r²SCAN+U can choose the wrong magnetic order, or give one to a crystal that really has none."], "structure": {"cell": {"a": 10.151, "b": 8.371, "c": 3.003, "beta": 102.91}, "sites": [["Fe", "4i", 0.1778, 0, 0.7024], ["Au", "4g", 0, 0.3161, 0], ["O", "4i", 0.3704, 0, 0.8239], ["O", "8j", 0.1381, 0.1477, 0.1699]], "relaxed_in": "r²SCAN+U (U = 2.5 eV on Fe)", "starting_structure": "a calculated one from the Alexandria database"}, "values": {"sites": {"Au": {"isomer_shift_mm_per_s": null, "quadrupole_splitting_mm_per_s": -0.69, "Vzz_1e21_V_per_m2": -6.23, "asymmetry": 0.55, "Vzz_axis": "along b", "contact_hyperfine_field_T": null}}}, "ground_state": {"method": "r²SCAN+U", "program": "dft", "energy_above_hull_meV_per_atom": 118, "magnetic_order": "antiferromagnetic"}, "notes_on_the_results": {"notes": ["The parameters are for atoms at rest. Velocities are for the γ ray of 77.3 keV. They are calculated without the U, on the structure and in the magnetic order that r²SCAN+U gave. The splitting has the sign of eQVzz, for the ground level's tabulated quadrupole moment Q of +547 mb (Stone, IAEA, INDC(NDS)-0833, 2021).", "At Au the isomer shift comes out as +1.08 mm/s.", "At Au the calculation gives a contact hyperfine field of zero.", "By Löwdin's projections in the DFT code, Au's d orbitals hold 8.98 electrons, and dxy + dx²−y² − (dxz + dyz)/2 − dz² is +0.37, with z along the axis of Vzz. These counts move charge from anions to cations, so they compare only between sites with like neighbours, and to about 0.03 electron. A positive imbalance makes Vzz more positive, but uneven p orbitals, which aren't counted, often outweigh it.", "The isomer shift is against a source in Pt, from the density at the nucleus by a straight line that is fitted to the measured shifts of 12 sites. It misses those by nearly a fifth of their range, so the shift isn't given as a value."]}, "run_times": {"this_property": ["r²SCAN single point with electric field gradients (20 atoms, 144 k-points, spin-polarised): 77 s on 4 vCPUs (Intel Xeon).", "r²SCAN single point (20 atoms, 48 k-points, spin-polarised): 24 s on 4 vCPUs (AMD EPYC).", "r²SCAN single point (20 atoms, 144 k-points, spin-polarised): 18 s on 16 vCPUs (AMD EPYC).", "r²SCAN single point (20 atoms, 144 k-points, spin-polarised): 40 s on 16 vCPUs (AMD EPYC).", "Together these used 22 vCPU-minutes."]}}